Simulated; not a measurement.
{"material": "amorphous SiO₂/largely crystalline HfO₂ with an oxide layer of 75% Ag and 25% Sr", "family": "dipole layers between amorphous silica and largely crystalline hafnia", "design": {"dopant": "Ag", "codopant": "Sr", "share": 25}, "added_cations_1e14_per_cm2": {"Ag": 5.44, "Sr": 1.81}, "method": "Learned potentials made this structure. NEP89 quenched the two films, and PET-MAD relaxed them, and then, with every mass set to 25 u, melted the middle of the stack at 5000 K, held it at 3200 K for 4.5 ps, cooled it to 1400 K in 9 ps and then to 100 K, and relaxed it. r²SCAN at 500 eV (PAW, Γ point, dipole correction) then relaxed it for up to 12 steps, towards 0.12 eV/Å. Atoms tagged 0 stayed where the potentials put them, and those tagged 2 moved as one body. The undoped stacks' and crystalline oxides' values were calculated beforehand in the DFT code, with the same PAW files. A threshold shift is the vacuum step of a blank, which is the same stack with a layer of HfO₂, less this stack's.", "check_against_measurements": "This method missed its check: for six elements, differences between mean shifts were 0.32 V off, where 0.25 was allowed and predicting no change gives 0.44. That supports a large change's direction, and not its size. The other quantities are unchecked. No measured shift was compared for Ag. Measured with Sr alone, in other stacks: the most negative of five caps of unknown dose (Kirsch et al., Applied Physics Letters, 2008), whose shifts were 0.25 to 0.6 V in size (Sivasubramani et al., VLSI Symposium 2007).", "limits": "There is no silicon channel, gate metal or fixed charge, and the layer was put at the interface by hand. The potentials have no explicit long-range electrostatics. PET-MAD's energies favour large dipoles more than r²SCAN's do, so it probably exaggerates differences between layers. The slab's free faces can set its gap. The melt's height is fixed by an assumed volume for each oxide, which the added thickness mostly repeats.", "note": "This is one small glass. Its step scatters from glass to glass by 0.6 to 1.2 V, depending on the layer, so only the mean of many is a prediction. A state's shares are as the DFT code divides it among the atoms, and another division would give other shares.", "zero_of_the_shifts": "The blank only adds HfO₂ to HfO₂, which should shift nothing, yet its vacuum step lies 0.26 ± 0.05 V from that of the stack with no layer, for an unknown cause. So the zero of these shifts is unsure by about that much, and those from the blank were mostly more negative than the measured ones.", "threshold_shift_of_all_cells_V": {"mean": -1.051, "standard_error": 0.075, "cells": 123, "mean_from_the_stack_with_no_layer": -0.787}, "r2SCAN": {"vacuum_step_hafnia_less_silica_eV": -1.212, "slab_gap_eV": 2.03, "highest_filled_state_shares": {"Si": 0.04, "O": 0.58, "Hf": 0.0, "Ag": 0.39, "Sr": 0.0}, "lowest_empty_state_shares": {"Si": 0.04, "O": 0.33, "Hf": 0.01, "Ag": 0.62, "Sr": 0.0}, "threshold_shift_V": -0.18, "largest_force_left_eV_per_angstrom": 0.129, "dopants": {"Ag": {"effective_coordination_number": 2.34, "oxygen_bond_angstrom": 2.195, "share_of_its_oxygens_on_Si": 0.58, "share_of_its_oxygens_on_Hf": 0.5}, "Sr": {"effective_coordination_number": 6.32, "oxygen_bond_angstrom": 2.535, "share_of_its_oxygens_on_Si": 0.25, "share_of_its_oxygens_on_Hf": 0.92}}, "Si_O_Si_bridges": 44, "oxygens_on_one_Si": 8, "O_O_bonds": 0}, "structure_from_the_learned_potentials": {"cell_angstrom": [10.5, 10.5, 28.0], "elements": "Si O O O O O O O O O Si Si O Si O O O O O Si O O Si Si Si O O Si O O O O O Si Si Si Si O O O Si O Si O O Si O Si O O O O O O O Si Si O O Si O Si Si O O Si O O O O O Si Hf Hf O Hf Hf O O O Hf O Hf O O O O O O O O O O O Hf Hf O O O O O O O O O O O Hf O O O Hf O Hf Hf O Hf O O Hf O Hf Hf O O Hf O O Hf O O Hf Hf O Hf O O O Hf O Hf O O Hf O Ag Sr Ag Ag O Ag O Ag Ag O O Sr", "tags": "0100100000001111101000011001101000111101010101101010101100100110000111101112121222122222222111221122211212211212121112121222111221112121111212211111111111111", "positions_angstrom": [[1.001, 0.464, 6.074], [0.876, 9.322, 9.967], [0.733, 9.462, 5.447], [10.414, 1.648, 5.733], [2.996, 9.342, 11.842], [9.079, 9.995, 8.411], [3.467, 5.588, 7.286], [7.79, 6.24, 5.086], [2.524, 7.428, 5.461], [0.857, 7.606, 7.399], [3.625, 1.691, 6.538], [9.263, 5.832, 5.669], [9.393, 1.97, 12.25], [4.584, 9.583, 11.517], [6.687, 3.833, 16.483], [8.821, 4.36, 11.557], [7.873, 6.725, 11.192], [1.061, 4.887, 7.636], [0.62, 10.472, 12.319], [0.24, 6.236, 8.029], [2.949, 3.075, 7.024], [9.174, 3.035, 7.766], [0.988, 7.881, 5.797], [8.798, 5.58, 10.431], [2.558, 2.354, 13.601], [4.939, 6.402, 5.138], [7.831, 2.153, 5.708], [0.322, 1.435, 11.672], [10.196, 6.131, 9.675], [4.55, 7.909, 7.218], [5.006, 1.858, 10.017], [6.599, 3.22, 7.766], [0.977, 0.293, 7.68], [2.572, 4.368, 7.899], [8.172, 2.833, 11.579], [0.101, 10.446, 9.005], [1.099, 6.829, 13.409], [7.491, 9.077, 10.282], [10.41, 6.859, 5.076], [5.538, 8.221, 11.828], [3.802, 6.824, 6.253], [7.956, 2.416, 10.036], [9.294, 2.764, 6.142], [7.898, 4.906, 9.277], [5.089, 1.95, 5.87], [6.683, 7.757, 10.735], [2.744, 4.186, 9.467], [7.906, 3.385, 8.743], [4.15, 2.413, 13.137], [3.947, 0.714, 7.771], [5.289, 0.204, 12.452], [9.305, 6.053, 7.293], [0.152, 1.239, 10.056], [6.349, 5.993, 7.248], [1.575, 2.316, 12.264], [5.617, 1.643, 13.15], [7.565, 9.588, 8.742], [6.233, 4.165, 5.311], [2.484, 6.099, 13.031], [6.339, 5.727, 5.641], [6.504, 0.295, 8.516], [4.989, 0.654, 9.043], [1.39, 9.258, 11.529], [2.498, 0.951, 5.626], [7.126, 8.416, 7.723], [6.422, 2.822, 6.179], [9.533, 4.225, 5.416], [9.134, 2.687, 15.598], [5.8, 7.09, 9.549], [2.313, 1.198, 14.751], [4.615, 9.793, 9.926], [5.906, 7.376, 7.953], [9.946, 3.563, 17.267], [8.654, 6.039, 18.874], [8.824, 5.302, 17.008], [8.686, 6.986, 22.495], [5.082, 0.309, 18.563], [1.682, 8.241, 20.911], [3.448, 9.755, 19.316], [1.685, 0.266, 21.105], [3.435, 9.653, 21.394], [5.184, 8.241, 20.913], [7.542, 8.848, 16.817], [10.438, 5.837, 22.918], [3.434, 3.03, 22.866], [8.685, 5.514, 21.109], [10.435, 8.276, 22.867], [5.183, 2.99, 20.909], [6.931, 3.029, 22.865], [6.934, 8.279, 22.87], [3.436, 0.59, 22.919], [1.323, 7.343, 14.95], [5.958, 1.998, 17.968], [5.672, 5.403, 14.284], [3.435, 4.401, 21.394], [10.435, 9.651, 21.397], [5.349, 5.878, 17.106], [2.484, 6.858, 17.55], [10.435, 3.028, 22.864], [6.934, 0.589, 22.924], [1.685, 2.991, 20.909], [1.613, 9.611, 17.158], [8.13, 0.303, 17.062], [3.436, 5.839, 22.922], [3.532, 4.734, 19.213], [8.684, 8.241, 20.913], [5.187, 0.265, 21.105], [8.618, 0.804, 19.0], [10.267, 5.935, 13.266], [5.184, 5.515, 21.106], [0.052, 6.946, 18.488], [6.934, 9.652, 21.399], [8.543, 2.566, 18.195], [1.686, 6.986, 22.493], [5.337, 4.007, 18.116], [7.51, 7.517, 18.246], [7.313, 2.009, 16.222], [8.684, 0.265, 21.11], [5.554, 9.464, 17.251], [5.185, 1.736, 22.493], [7.09, 7.708, 15.287], [8.685, 1.737, 22.494], [5.184, 6.986, 22.495], [6.933, 5.84, 22.919], [0.793, 1.883, 17.585], [2.423, 2.533, 16.42], [3.343, 1.316, 17.842], [10.435, 0.589, 22.92], [1.686, 1.738, 22.492], [10.322, 4.525, 19.226], [6.961, 10.234, 19.362], [1.734, 0.316, 18.646], [6.933, 4.402, 21.394], [10.326, 10.304, 19.279], [10.436, 4.402, 21.394], [4.002, 3.616, 16.669], [6.971, 4.809, 19.251], [9.517, 8.692, 16.227], [0.75, 7.911, 16.819], [1.688, 5.516, 21.103], [1.676, 5.48, 18.707], [3.431, 8.28, 22.864], [8.684, 2.99, 20.911], [6.784, 5.716, 15.774], [2.212, 3.62, 14.548], [0.369, 10.358, 15.012], [3.38, 5.629, 15.367], [4.812, 5.968, 12.386], [8.624, 7.11, 13.931], [6.776, 2.572, 12.382], [9.782, 4.134, 14.208], [1.381, 4.346, 17.052], [4.485, 3.703, 10.826], [2.334, 5.311, 11.124], [6.233, 1.442, 14.638], [0.817, 7.973, 12.278], [4.651, 7.474, 18.669]]}, "structure_after_r2SCAN": {"cell_angstrom": [10.5, 10.5, 28.0], "elements": "Si O O O O O O O O O Si Si O Si O O O O O Si O O Si Si Si O O Si O O O O O Si Si Si Si O O O Si O Si O O Si O Si O O O O O O O Si Si O O Si O Si Si O O Si O O O O O Si Hf Hf O Hf Hf O O O Hf O Hf O O O O O O O O O O O Hf Hf O O O O O O O O O O O Hf O O O Hf O Hf Hf O Hf O O Hf O Hf Hf O O Hf O O Hf O O Hf Hf O Hf O O O Hf O Hf O O Hf O Ag Sr Ag Ag O Ag O Ag Ag O O Sr", "tags": "0100100000001111101000011001101000111101010101101010101100100110000111101112121222122222222111221122211212211212121112121222111221112121111212211111111111111", "positions_angstrom": [[1.001, 0.464, 6.074], [0.891, 9.352, 9.918], [0.733, 9.462, 5.447], [10.414, 1.648, 5.733], [2.985, 9.384, 11.81], [9.079, 9.995, 8.411], [3.467, 5.588, 7.286], [7.79, 6.24, 5.086], [2.524, 7.428, 5.461], [0.857, 7.606, 7.399], [3.625, 1.691, 6.538], [9.263, 5.832, 5.669], [9.364, 1.944, 12.197], [4.577, 9.556, 11.494], [6.7, 3.876, 16.295], [8.802, 4.339, 11.505], [7.844, 6.705, 11.174], [1.061, 4.887, 7.636], [0.617, 10.52, 12.248], [0.24, 6.236, 8.029], [2.949, 3.075, 7.024], [9.174, 3.035, 7.766], [0.988, 7.881, 5.797], [8.798, 5.586, 10.418], [2.545, 2.442, 13.398], [4.939, 6.402, 5.138], [7.831, 2.153, 5.708], [0.299, 1.465, 11.587], [10.178, 6.135, 9.653], [4.55, 7.909, 7.218], [4.923, 1.885, 10.027], [6.599, 3.22, 7.766], [0.977, 0.293, 7.68], [2.572, 4.368, 7.899], [8.157, 2.822, 11.542], [0.089, 10.453, 8.984], [1.165, 6.805, 13.204], [7.469, 9.049, 10.269], [10.41, 6.859, 5.076], [5.498, 8.198, 11.815], [3.802, 6.824, 6.253], [7.933, 2.391, 10.0], [9.294, 2.764, 6.142], [7.873, 4.908, 9.263], [5.089, 1.95, 5.87], [6.642, 7.743, 10.751], [2.817, 4.107, 9.436], [7.906, 3.385, 8.743], [4.128, 2.47, 12.958], [3.947, 0.714, 7.771], [5.294, 0.206, 12.376], [9.305, 6.053, 7.293], [0.096, 1.268, 9.982], [6.349, 5.993, 7.248], [1.539, 2.394, 12.087], [5.561, 1.678, 13.01], [7.565, 9.588, 8.742], [6.233, 4.165, 5.311], [2.624, 6.23, 12.842], [6.339, 5.727, 5.641], [6.504, 0.295, 8.516], [4.981, 0.657, 9.056], [1.394, 9.3, 11.48], [2.498, 0.951, 5.626], [7.126, 8.416, 7.723], [6.422, 2.822, 6.179], [9.533, 4.225, 5.416], [9.124, 2.711, 15.367], [5.792, 7.053, 9.538], [2.275, 1.288, 14.543], [4.622, 9.783, 9.901], [5.906, 7.376, 7.953], [9.937, 3.592, 17.038], [8.639, 6.09, 18.633], [8.813, 5.339, 16.765], [8.655, 7.028, 22.224], [5.049, 0.336, 18.275], [1.652, 8.282, 20.639], [3.425, 9.795, 19.043], [1.655, 0.307, 20.834], [3.404, 9.694, 21.123], [5.154, 8.282, 20.641], [7.516, 8.882, 16.529], [10.408, 5.878, 22.647], [3.404, 3.071, 22.594], [8.655, 5.555, 20.837], [10.404, 8.318, 22.596], [5.153, 3.031, 20.638], [6.9, 3.07, 22.593], [6.904, 8.32, 22.599], [3.406, 0.631, 22.648], [1.29, 7.261, 14.77], [5.94, 2.031, 17.739], [5.806, 5.372, 14.085], [3.405, 4.443, 21.123], [10.404, 9.693, 21.125], [5.352, 5.929, 16.857], [2.474, 6.915, 17.333], [10.405, 3.07, 22.592], [6.904, 0.631, 22.652], [1.655, 3.033, 20.638], [1.608, 9.65, 16.892], [8.119, 0.326, 16.802], [3.405, 5.88, 22.65], [3.505, 4.77, 18.957], [8.654, 8.282, 20.641], [5.156, 0.306, 20.833], [8.596, 0.808, 18.735], [10.373, 5.866, 12.972], [5.153, 5.557, 20.834], [0.028, 6.987, 18.24], [6.904, 9.693, 21.127], [8.534, 2.58, 17.955], [1.656, 7.027, 22.221], [5.324, 4.046, 17.87], [7.49, 7.541, 17.942], [7.299, 2.055, 16.017], [8.654, 0.306, 20.838], [5.531, 9.496, 16.966], [5.155, 1.778, 22.221], [7.144, 7.727, 15.003], [8.654, 1.778, 22.223], [5.154, 7.028, 22.223], [6.903, 5.881, 22.647], [0.774, 1.92, 17.336], [2.417, 2.612, 16.19], [3.321, 1.364, 17.589], [10.405, 0.63, 22.648], [1.656, 1.78, 22.221], [10.289, 4.57, 18.97], [6.928, 10.246, 19.088], [1.711, 0.351, 18.375], [6.903, 4.444, 21.123], [10.303, 10.312, 19.009], [10.406, 4.443, 21.122], [4.01, 3.669, 16.417], [6.954, 4.867, 18.995], [9.514, 8.745, 15.985], [0.733, 7.946, 16.581], [1.657, 5.558, 20.831], [1.656, 5.53, 18.458], [3.4, 8.321, 22.593], [8.654, 3.032, 20.639], [6.853, 5.758, 15.598], [2.211, 3.724, 14.322], [0.251, 10.542, 14.896], [3.466, 5.719, 15.116], [5.18, 5.186, 12.08], [8.74, 7.067, 13.727], [6.752, 2.609, 12.308], [9.841, 4.156, 14.029], [1.366, 4.389, 16.829], [5.087, 3.985, 9.624], [2.662, 5.218, 11.094], [6.158, 1.466, 14.507], [0.789, 8.017, 12.187], [4.636, 7.517, 18.399]]}, "run_times": ["melt and quench of 2 cells with the learned potential PET-MAD, 64 runs (157 atoms): 2,708 to 5,599 s each on 4 vCPUs (AMD EPYC, Intel Xeon).", "r²SCAN relaxation, 125 runs (157 atoms): 108 to 845 s each on 16 vCPUs (AMD EPYC, Intel Xeon).", "HSE06 single point, 4 runs (157 atoms): 424 to 968 s each on 16 vCPUs (AMD EPYC, Intel Xeon)."]}